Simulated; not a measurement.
{"formula": "BeCN2", "space_group": "Cm", "property": "Pockels effect", "method": {"name": "r²SCAN perturbation theory for χ⁽²⁾, the Raman tensors and the Born charges, and r²SCAN+rVV10 finite displacements for the vibrations at Γ, in a clamped cell at 0 K and at low optical frequency", "program": "The DFT code, with our own scripts for combining those by Veithen, Gonze and Ghosez's formula", "known_error": "In our tests on ten bulk crystals with gaps over 1.5 eV in r²SCAN, a main entry was typically 16% from the measured one and 0.6 to 1.3 times it, but three or four times off against films of AlN and GaN, and other entries were rougher."}, "notes": ["r is in Voigt's notation, with x along a, y along b and z normal to both. Symmetry gives the entries that aren't listed, and all change sign in the inverted crystal.", "Each largest value is over all polarisations of the light and directions of the field. The field's sense, which isn't given, is the one that makes r positive, and its parts' signs follow that.", "A field E changes the refractive index n by −n³rE/2.", "The electrons' and the ions' parts are given for the six largest entries only.", "The remaining notes are on the crystal's structure and ground state.", "The gap in r²SCAN+rVV10 is typically 20 to 30% too narrow, by our tests."], "caution": "The crystal's structure or ground state is in some doubt; see the notes after the results.", "values": {"largest_r_pm_per_V": 5.36, "largest_n3r_pm_per_V": 57.0, "largest_n3r_over_the_permittivity_along_the_field_pm_per_V": 7.86, "of_the_largest_r": {"light_polarised": "at θ = 54° from z and φ = 107° from x", "field": "at θ = 75° from z and φ = 96° from x", "electrons_part_pm_per_V": 3.15, "ions_part_pm_per_V": 2.21, "clamped_permittivity_along_the_field": 8.28, "vibrations_that_give_most": [{"frequency_cm-1": 948, "part_pm_per_V": 1.77, "kinetic_energy": "57% on C and 41% on N"}, {"frequency_cm-1": 1238, "part_pm_per_V": 0.3, "kinetic_energy": "56% on Be and 42% on N"}]}, "of_the_largest_n3r_over_the_permittivity": {"light_polarised": "along b", "field": "at θ = 25° from z and φ = 180° from x", "refractive_index": 2.247, "r_pm_per_V": 4.27, "electrons_part_pm_per_V": 2.72, "ions_part_pm_per_V": 1.55, "clamped_permittivity_along_the_field": 6.17, "vibrations_that_give_most": [{"frequency_cm-1": 1620, "part_pm_per_V": 0.96, "kinetic_energy": "64% on C and 36% on N"}, {"frequency_cm-1": 1102, "part_pm_per_V": 0.54, "kinetic_energy": "72% on Be and 26% on N"}]}, "r_pm_per_V": {"r42": -4.94, "r23": -4.19, "r33": 3.23, "r11": -2.62, "r62": 1.76, "r21": 1.11, "r13": -0.54, "r51": -0.09, "r53": 0.07, "r31": -0.04}, "electrons_parts_pm_per_V": {"r42": -2.86, "r23": -2.59, "r33": 1.96, "r11": -1.65, "r62": 1.1, "r21": 0.88}, "ions_parts_pm_per_V": {"r42": -2.09, "r23": -1.6, "r33": 1.27, "r11": -0.97, "r62": 0.65, "r21": 0.23}, "refractive_indices_for_light_polarised": {"at θ = 75° from z and φ = 0° from x": 1.638, "at θ = 15° from z and φ = 180° from x": 2.127, "along b": 2.247}}, "structure": {"cell": {"a": 6.622, "b": 2.461, "c": 4.56, "beta": 107.24}, "sites": [["Be", "2a", 0, 0, 0], ["C", "2a", 0.4977, 0, 0.4811], ["N", "2a", 0.0003, 0, 0.6427], ["N", "2a", 0.494, 0, 0.1969]], "relaxed_in": "r²SCAN+rVV10", "starting_structure": "a calculated one from the Alexandria database"}, "ground_state": {"method": "r²SCAN+rVV10", "program": "dft", "energy_above_hull_meV_per_atom": 117, "magnetic_order": "none"}, "notes_on_the_results": {"notes": ["The electrons' response keeps r²SCAN's own gap, which is about 2.9 eV on its k-mesh, though a mesh can miss the band edges. The cell is clamped, as above its acoustic resonances, so the part that a piezoelectric strain adds is left out.", "The product n³r is largest for about the same light and field as r.", "The remaining notes are on the crystal's structure and ground state.", "The crystal lies 117 meV per atom above another structure of this formula, one from our own calculations in space group Cmc2_1."]}, "run_times": {"this_property": ["r²SCAN DFPT Raman tensors and χ⁽²⁾ with their ground state (4 atoms, 196 k-points, 1,008-point k-mesh for the density and further k-points of its own for the field's response): 21 s on 16 vCPUs (Intel Xeon).", "r²SCAN+rVV10 finite-difference Γ-point phonons with their ground state (4 atoms, 240 k-points): 7 s on 16 vCPUs (AMD EPYC).", "r²SCAN DFPT permittivity and Born charges with their ground state (4 atoms, 240 k-points, further k-points of its own for the field's response): 14 s on 4 vCPUs (Intel Xeon).", "Together these used 8.4 vCPU-minutes."]}}